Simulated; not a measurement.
{"formula": "Sr2HoOsO6", "space_group": "C2/m", "property": "band gap", "method": {"name": "HSE06, without phonons or spin–orbit coupling", "program": "our DFT code", "known_error": "In our one test on a magnet of a 4d or 5d metal HSE06's gap was about 2 eV wider than the measured one, and in 44 magnetic insulators of 3d metals it missed by 0.7 eV on average."}, "notes": ["Whether the gap is direct is judged in the zone of the magnetic cell, which is twice as large as the crystal's primitive cell and folds its bands.", "Real 4f levels can lie within the gap, and absorb light below it.", "Spin–orbit coupling, which is left out, may change this gap.", "The remaining notes are on the crystal's structure and ground state.", "Ho is calculated as trivalent, with its 4f electrons held in the core, so their moment and levels are left out. Its PAW file is pslibrary's, regenerated with an added f projector that was set by agreement with VASP.", "The ground state's values with spin–orbit coupling are our DFT code's without it, plus the changes that VASP finds in r²SCAN, since our DFT code can't add it with our PAW files that hold 4f electrons in the core.", "The magnetic orders were compared without spin–orbit coupling, which is strong on Os, and can change which is lowest.", "r²SCAN can choose the wrong magnetic order, or give one to a crystal that really has none."], "values": {"band_gap_eV": 2.13, "gap_type": "indirect", "least_direct_gap_eV": 2.38, "band_gap_with_spin_orbit_eV": null}, "structure": {"cell": {"a": 9.961, "b": 5.771, "c": 5.832, "beta": 125.1}, "sites": [["Sr", "4i", 0.2474, 0, 0.738], ["Ho", "2a", 0, 0, 0], ["Os", "2d", 0, 0.5, 0.5], ["O", "4i", 0.2659, 0, 0.1892], ["O", "8j", 0.0421, 0.2622, 0.3085]], "relaxed_in": "r²SCAN", "starting_structure": "a calculated one from the Open Quantum Materials Database"}, "ground_state": {"method": "r²SCAN", "program": "our DFT code", "energy_above_hull_meV_per_atom": 0, "band_gap_eV": 0.93, "band_gap_with_spin_orbit_eV": 0.83, "magnetic_order_without_4f_moments": "antiferromagnetic"}, "notes_on_the_results": {"notes": ["HSE06 with spin–orbit coupling isn't set up here for magnets. The change that the coupling makes in VASP's r²SCAN would leave a gap of 2.03 eV, but what it does to this partly filled shell there needn't hold in HSE06."]}, "run_times": {"this_property": ["Our DFT code, HSE06 single point with band energies (20 atoms, 24 k-points, bands at 4 k-points, spin-polarised): 5.4 min on 16 vCPUs (Intel Xeon)."]}}